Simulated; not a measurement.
{"subject": "Diffusion of one Ru adatom on Ta(110) with Bi in a quarter of its top layer", "series": ["Adatoms on Ta(110) with Bi in a quarter of its top layer, in which the adatom changes", "Ru adatoms on Ta(110), with a solute in a quarter of its top layer, in which the solute changes"], "substrate": "The cell has Bi₄Ta₆₀ and one adatom, in 11.41 × 11.41 Å at 109°, and is 22.5 Å high. It was cut from the bcc crystal (a = 3.294 Å in r²SCAN+rVV10), with close-packed rows along x, and its lowest 32 atoms are held. The added element's arrangement is a chosen model, p(2×2), and wasn't compared with others, such as mixed, clustered or misfitted ones. The clean slab was relaxed in each semilocal method, also from one random shake, which found nothing lower by over 0.02 eV. The lowest site's slab was also relaxed without its adatom. It ended under that clean slab, by 0.13 eV in r²SCAN+rVV10 (with atoms moved by up to 0.8 Å), 0.05 eV in PBEsol (with atoms moved by up to 0.7 Å) and 0.13 eV in RPBE (with atoms moved by up to 0.8 Å). So there adsorption energies count from that reconstructed layer, which this cell's size may select, and whose arrangement the site may or may not share. The clean surface's other values, the changes from it and the names of places are of the first structure. No other reconstruction was tried, whatever the real face does.", "method": {"r²SCAN+rVV10": "Plane-wave PAW in the DFT code, with a cutoff of 450 eV (the middle of a smooth one), 3 × 3 k-points centred on Γ, Gaussian smearing of 0.15 eV extrapolated to zero, and a dipole correction. Spin is collinear, with a free moment. Each site and saddle is converged to 0.03 eV/Å on DFT's own forces, and each saddle's DFT curvature along its path is negative or nearly zero, unless a doubt says otherwise. Forces had an SCF tolerance of 1e-6 eV an atom, which is looser than the default. Each energy had the default, and the program's search for lower electronic states.", "PBEsol": "Converged in the same way at its own lattice constant (-0.4%), with a cutoff of 420 eV. Its points began at r²SCAN+rVV10's, and it had no search of its own for other sites or paths.", "RPBE": "Converged in the same way at its own lattice constant (+1.4%), with a cutoff of 420 eV. r²SCAN+rVV10's points didn't give its barriers, so it had a search of its own, from those paths.", "search": "The learned potential PET-MAD-S v1.6.0 and then PET-OMat-S v1.0.0, corrected to this case's 71 r²SCAN+rVV10 points, proposed the structures. From 13 unlike places it found 8 sites and traced 27 paths between sites, and 6 exchanges with one surface atom, of which DFT followed the lowest if it came within about 0.6 eV of the hops. Every energy here is DFT's, but which sites a saddle joins, and the stability of each point in other directions, rest on that corrected potential.", "left_out": "The energies have no zero-point or thermal part, and no spin–orbit coupling. The cell is neutral, and the surface has no defects but those named."}, "known_errors": ["No measurement on a strained, capped, alloyed or partly covered metal was compared. Against 87 measured barriers on flat faces, mostly of metals, r²SCAN+rVV10's median error is 26% (0.08 eV), more often too high than too low, which misses our mark of 20%. Between cases that share an adatom or a substrate and differ by over 0.1 eV, it has the right order in 169 of 186 pairs, with a mean error of 47% of the mean difference. The measurements have errors too, and those of different laboratories sometimes differ severalfold. On the 67 that all three have, the median errors are 25% in r²SCAN+rVV10, 26% in PBEsol and 19% in RPBE.", "Against 26 measured adsorption energies of metal atoms, nearly all on metals, r²SCAN+rVV10's median error is 26% (0.53 eV; always guessing the measured median gives 15%), and it binds too strongly in 21. That misses our mark of 10%.", "A harder search from other starts, begun on another potential, was made for 24 random cases of this sort. It changed none of 31 barriers by over 0.03 eV, and 2 more had a value in only one of the searches. Rearranged structures are only met by chance, and it met one over 0.1 eV below the usual search's lowest in 1 of those cases. In one its lowest site was 1.6 eV (20%) higher.", "In 15 random cases on flat metals, two more layers with a finer k-mesh and more vacuum changed barriers by a mean of 0.01 eV (2% of their mean size) and at most 0.03 eV, and adsorption energies by a mean of 0.04 eV (1% or less of their mean size) and at most 0.14 eV. In 1 case the larger cell gave no barrier. In one more the two cells' lowest sites were unlike structures, 2.8 eV apart.", "In 11 random cases on flat metals, a wider cell changed barriers by a mean of 0.01 eV (3% of their mean size) and at most 0.07 eV, and adsorption energies by a mean of 0.04 eV (1% of their mean size) and at most 0.11 eV. In one more the two cells' lowest sites were unlike structures, 1.1 eV apart."], "meanings": "An adsorption energy is from the clean slab and the free atom, and is negative where the atom binds. A barrier for hopping is the highest saddle on the lowest route that was found from the adatom's lowest site to a copy of it, less that site's energy. A structure counts as rearranged, and not as a site, if an atom of the slab has left its place, or if the adatom lies over 2 Å below where it would touch the slab from above (by covalent radii). In an exchange the adatom takes a surface atom's place, and that atom becomes the adatom. Its barrier also counts from the lowest site.", "doubts": ["Some of these results are doubtful; see the notes after them."], "energies_eV": {"barrier for hopping, in the easiest direction": {"r²SCAN+rVV10": 1.312, "PBEsol": 1.389, "RPBE": 1.269}, "barrier for hopping, in any other direction": {"r²SCAN+rVV10": 1.359, "PBEsol": 1.389, "RPBE": 1.269}, "barrier for exchange with a surface atom": {"r²SCAN+rVV10": 0.484, "PBEsol": 0.499, "RPBE": 0.336}, "adsorption energy": {"r²SCAN+rVV10": -6.173, "PBEsol": -7.103, "RPBE": -5.779}, "energy after an exchange, from the adatom's lowest site": {"r²SCAN+rVV10": -1.823}, "adsorption energy in the rearranged structure": {"r²SCAN+rVV10": -8.047}}, "agreement_between_methods": ["The barrier for hopping spans 0.120 eV among these 3 methods, or 9% of their mean size.", "The adsorption energy spans 1.324 eV among these 3 methods, or 21% of their mean size.", "Of the easiest hop and exchange, exchange is lower in r²SCAN+rVV10, PBEsol and RPBE.", "They agree on the sign of each energy that more than one of them gives."], "routes_in_r²SCAN+rVV10": {"barrier for hopping, in the easiest direction": "On the corrected potential the route has 4 moves, of 2.1, 3.3, 2.1 and 0.1 Å, and advances by (3.8, 5.4) Å. A move of under 0.3 Å is the surface's own rearrangement, such as a dimer's flip.", "barrier for hopping, in any other direction": "On the corrected potential the route has 6 moves, of 2.0, 0.5, 2.9, 0.5, 0.2 and 0.2 Å, and advances by (-1.9, 5.4) Å. A move of under 0.3 Å is the surface's own rearrangement, such as a dimer's flip.", "barrier for exchange with a surface atom": "On the corrected potential the Bi atom that is pushed out ends 5.0 Å from where the adatom was."}, "sites_and_saddles_in_r²SCAN+rVV10": {"lowest site": {"nearest_neighbours_A": "1 Ta at 2.42, 1 Ta at 2.43, 1 Ta at 2.50", "height_over_the_clean_slab's_outermost_atom_A": 1.03, "most_displaced_atom_of_the_slab": "Bi, by 0.78 Å", "adatom's_Bader_charge_e": -0.88, "adatom's_Hirshfeld_moment_muB": 0.0, "atoms_around_the_adatom_A": "Ru 0.00 0.00 0.00; Ta -1.51 0.95 -1.63; Ta 1.39 1.00 -1.72; Ta -0.45 -1.71 -1.76; Bi 2.41 -1.80 -1.05; Bi -3.38 -1.60 -1.14; Ta 0.67 -0.42 -4.00; Bi 1.24 3.83 -1.00"}, "saddle of the hop in the easiest direction": {"energy_over_the_lowest_site_eV": 1.312, "nearest_neighbours_A": "1 Ta at 2.28", "height_over_the_clean_slab's_outermost_atom_A": 0.98, "most_displaced_atom_of_the_slab": "Bi, by 1.00 Å, with its neighbours 1 Ta at 2.85, 1 Ta at 2.90, 1 Ta at 2.96, 1 Ta at 3.08, 1 Ta at 3.33 Å", "adatom's_Bader_charge_e": -0.76, "adatom's_Hirshfeld_moment_muB": 0.0, "adatom's_rough_share_of_the_motion_along_the_path": 0.81, "atoms_around_the_adatom_A": "Ru 0.00 0.00 0.00; Ta 1.45 -0.15 -1.75; Bi -2.36 0.31 -1.09; Ta 0.18 2.38 -1.47; Ta -0.72 -2.16 -1.64; Ta 2.21 -2.85 -1.55; Ta -0.69 1.21 -3.84; Bi 4.00 -0.86 -0.42"}, "saddle of the hop in another direction": {"energy_over_the_lowest_site_eV": 1.359, "nearest_neighbours_A": "1 Ta at 2.26, 1 Ta at 2.56", "height_over_the_clean_slab's_outermost_atom_A": 0.84, "most_displaced_atom_of_the_slab": "Bi, by 1.29 Å, with its neighbours 1 Ta at 2.84, 1 Ta at 2.89, 1 Ta at 2.95, 1 Ta at 3.18, 1 Ta at 3.37 Å", "adatom's_Bader_charge_e": -0.63, "adatom's_Hirshfeld_moment_muB": 0.0, "adatom's_rough_share_of_the_motion_along_the_path": 0.76, "atoms_around_the_adatom_A": "Ru 0.00 0.00 0.00; Ta 1.63 -0.19 -1.55; Ta -0.38 2.03 -1.51; Bi -2.51 -0.38 -0.82; Ta -1.42 -2.98 -1.58; Ta 1.51 -2.99 -1.52; Bi 3.80 0.76 0.01; Ta -0.42 -1.41 -3.67; Ta 2.27 3.07 -1.55"}, "saddle of the exchange": {"energy_over_the_lowest_site_eV": 0.484, "nearest_neighbours_A": "1 Ta at 2.35, 1 Ta at 2.44, 1 Ta at 2.65, 1 Bi at 2.68, 1 Ta at 2.76", "height_over_the_clean_slab's_outermost_atom_A": -0.01, "most_displaced_atom_of_the_slab": "Bi, by 1.27 Å, with its neighbours 1 Ta at 2.84, 1 Ta at 2.88, 1 Ta at 2.95, 1 Ta at 3.19, 1 Ta at 3.30 Å", "adatom's_Bader_charge_e": -1.11, "adatom's_Hirshfeld_moment_muB": 0.0, "adatom's_rough_share_of_the_motion_along_the_path": 0.83, "atoms_around_the_adatom_A": "Ru 0.00 0.00 0.00; Ta -1.95 -1.07 -0.74; Ta 1.16 2.04 -0.67; Ta -1.79 1.84 -0.66; Bi 2.48 -0.73 0.68; Ta 0.03 0.31 -2.75; Ta 0.06 -3.25 -0.71; Ta 1.10 -2.34 -2.98; Ta 2.90 0.23 -2.76; Ta -2.75 0.33 -2.97"}, "end of the exchange": {"energy_over_the_lowest_site_eV": -1.823, "nearest_neighbours_A": "2 Ta at 2.59, 2 Ta at 2.67, 2 Ta at 2.92", "height_over_the_clean_slab's_outermost_atom_A": -0.78, "most_displaced_atom_of_the_slab": "Bi, by 2.38 Å, with its neighbours 2 Ta at 2.86, 1 Ru at 2.95, 1 Ta at 3.35 Å", "place": "in the place of the atom that it pushed out", "adatom's_Bader_charge_e": -1.23, "adatom's_Hirshfeld_moment_muB": 0.0, "atoms_around_the_adatom_A": "Ru 0.00 0.00 0.00; Ta -0.79 2.46 0.08; Ta -2.59 -0.08 0.08; Ta -0.91 -1.37 -2.11; Ta 0.99 1.31 -2.11; Ta 0.84 -2.79 0.04; Ta 2.91 0.14 0.04; Bi 1.58 -1.11 2.23; Ta -1.87 1.33 -2.18; Ta 1.96 -1.39 -2.16; Ta -1.91 -2.79 0.17; Ta 1.99 2.73 0.17"}, "other site 1": {"energy_over_the_lowest_site_eV": 0.307, "nearest_neighbours_A": "1 Ta at 2.39, 1 Ta at 2.43, 1 Ta at 2.63, 1 Bi at 2.65", "height_over_the_clean_slab's_outermost_atom_A": 0.64, "most_displaced_atom_of_the_slab": "Bi, by 1.06 Å, with its neighbours 1 Ru at 2.65, 1 Ta at 2.85, 1 Ta at 2.86, 1 Ta at 3.14, 1 Ta at 3.16, 1 Ta at 3.24 Å", "adatom's_Bader_charge_e": -0.88, "adatom's_Hirshfeld_moment_muB": 0.0, "atoms_around_the_adatom_A": "Ru 0.00 0.00 0.00; Ta 1.12 1.63 -1.34; Ta 1.57 -1.25 -1.37; Ta -1.70 1.51 -1.32; Bi -2.15 -1.49 -0.45; Ta -0.24 0.08 -3.44; Ta -0.30 -3.84 -1.40"}, "rearranged structure": {"energy_over_the_lowest_site_eV": -1.873, "place": "beneath the surface", "nearest_neighbours_A": "1 Ta at 2.60, 1 Ta at 2.62, 1 Ta at 2.64, 1 Ta at 2.68, 1 Ta at 2.74, 1 Bi at 2.93, 1 Ta at 3.07", "height_over_the_clean_slab's_outermost_atom_A": -0.86, "most_displaced_atom_of_the_slab": "Ta, by 2.90 Å, with its neighbours 1 Ta at 2.74, 1 Ta at 2.77, 1 Ta at 2.81, 1 Bi at 2.85, 1 Ta at 2.85, 1 Ta at 2.98, 1 Bi at 3.03, 1 Ta at 3.17, 1 Ta at 3.27 Å", "adatom's_Bader_charge_e": -1.25, "adatom's_Hirshfeld_moment_muB": 0.0, "atoms_around_the_adatom_A": "Ru 0.00 0.00 0.00; Ta 0.84 -2.45 0.21; Ta -0.98 -1.28 -2.06; Ta 0.87 1.42 -2.04; Ta 2.67 0.20 0.15; Ta -2.73 -0.05 0.14; Bi -1.06 2.65 0.70; Ta 1.88 -1.24 -2.10; Ta -2.00 1.42 -2.08; Ta -1.97 -2.64 0.23; Ta 1.87 2.80 0.13"}}, "in_the_other_searches": {"RPBE": {"lowest site": {"nearest_neighbours_A": "1 Ta at 2.45, 1 Ta at 2.46, 1 Ta at 2.53", "size_of_the_adatom's_moment_muB": 0.0}, "saddle of the easiest hop": {"nearest_neighbours_A": "1 Ta at 2.30, 1 Ta at 2.56", "size_of_the_adatom's_moment_muB": 0.0}}}, "clean_surface": {"work_function_eV": {"r²SCAN+rVV10": 4.08, "PBEsol": 4.09, "RPBE": 3.83}, "top_layer's_d_band_centre_from_the_Fermi_level_eV": {"r²SCAN+rVV10": {"Ta": 1.09}}}, "free_atom": {"moment_muB": {"r²SCAN+rVV10": 4.0, "PBEsol": 4.0, "RPBE": 4.0}}, "notes_on_the_results": {"doubts": ["RPBE converged on a lower saddle than the one given, which the search's last paths don't include, so it may have missed a lower route.", "The search met a structure in which the atom has gone beneath the surface, or displaced or reacted with its atoms, and which is 1.87 eV lower in r²SCAN+rVV10 and 1.65 eV lower in RPBE. So any barriers are those of a metastable adatom, and the barrier to that structure, which wasn't calculated, may be lower.", "In r²SCAN+rVV10 and RPBE a path between sites that is lower than the hop leads down into a rearranged structure, on the corrected potential. It wasn't counted as a hop, so the atom may well sink or react before it hops, and no rates are given.", "The separate search in RPBE gave a lower barrier for exchange with a surface atom. Its saddle isn't quite r²SCAN+rVV10's, so the difference may be a missed path's, and not the functional's.", "At the lowest site an atom far from the adatom has moved by 0.8 Å, so its energy probably depends on the cell's size.", "At the saddle of the hop in the easiest direction an atom far from the adatom has moved by 0.7 Å, so its energy probably depends on the cell's size.", "At the saddle of the hop in another direction an atom far from the adatom has moved by 0.5 Å, so its energy probably depends on the cell's size."]}, "run_times": ["r²SCAN+rVV10 relaxation of a bulk metal in the DFT code (1 atoms): 12 s on 8 vCPUs (AMD EPYC).", "r²SCAN+rVV10 relaxation of a clean slab (64 atoms): 1,118 s on 16 vCPUs (AMD EPYC).", "search for sites and paths on the learned potential PET-MAD-S v1.6.0 (65 atoms): 2,473 s on 8 vCPUs (Intel Xeon).", "r²SCAN+rVV10 single points that steer the search in the DFT code, 18 runs (65 atoms): 397 to 1,710 s each on 16 vCPUs (AMD EPYC, Intel Xeon, Intel Xeon 6975P-C).", "search for sites and paths on the learned potential PET-OMat-S v1.0.0, corrected to the DFT points so far, 17 runs (65 atoms): 453 to 3,162 s each on 16 vCPUs (AMD EPYC, Intel Xeon).", "r²SCAN+rVV10 points that settle a minimum, and its search for lower states, in the DFT code, 5 runs (65 atoms): 1,540 to 3,939 s each on 16 vCPUs (AMD EPYC, AMD EPYC 9755, Intel Xeon, Intel Xeon 6975P-C).", "r²SCAN+rVV10 points that settle a saddle, and its search for lower states, in the DFT code, 4 runs (65 atoms): 2,159 to 7,843 s each on 16 vCPUs (AMD EPYC, Intel Xeon).", "r²SCAN+rVV10 single point of a clean slab, with the search for lower states, in the DFT code (64 atoms): 1,264 s on 16 vCPUs (Intel Xeon).", "r²SCAN+rVV10 states of a free atom in the DFT code (1 atoms): 40 s on 8 vCPUs (AMD EPYC).", "r²SCAN+rVV10 single points for the adatom's vibrations in the DFT code, 3 runs (65 atoms): 454 to 1,719 s each on 16 vCPUs (Intel Xeon, Intel Xeon Platinum 8488C).", "PBEsol relaxation of a bulk metal in the DFT code (1 atoms): 8 s on 8 vCPUs (AMD EPYC).", "PBEsol relaxation of a clean slab, 2 runs (64 atoms): 104 to 1,097 s each on 16 vCPUs (Intel Xeon).", "PBEsol single point of a clean slab, with the search for lower states, in the DFT code (64 atoms): 557 s on 16 vCPUs (AMD EPYC).", "PBEsol states of a free atom in the DFT code (1 atoms): 14 s on 8 vCPUs (AMD EPYC).", "PBEsol points that settle a minimum, and its search for lower states, in the DFT code, 2 runs (65 atoms): 690 to 861 s each on 16 vCPUs (AMD EPYC, Intel Xeon).", "PBEsol points that settle a saddle, and its search for lower states, in the DFT code, 3 runs (65 atoms): 1,334 to 3,576 s each on 16 vCPUs (Intel Xeon, Intel Xeon 6975P-C).", "RPBE relaxation of a bulk metal in the DFT code (1 atoms): 9 s on 8 vCPUs (AMD EPYC).", "RPBE relaxation of a clean slab, 2 runs (64 atoms): 44 to 971 s each on 16 vCPUs (Intel Xeon, Intel Xeon 6975P-C).", "RPBE single point of a clean slab, with the search for lower states, in the DFT code (64 atoms): 834 s on 16 vCPUs (Intel Xeon 6975P-C).", "RPBE states of a free atom in the DFT code (1 atoms): 16 s on 8 vCPUs (AMD EPYC).", "RPBE points that settle a minimum, and its search for lower states, in the DFT code, 2 runs (65 atoms): 713 to 1,187 s each on 16 vCPUs (AMD EPYC, Intel Xeon 6975P-C).", "RPBE points that settle a saddle, and its search for lower states, in the DFT code, 3 runs (65 atoms): 1,519 to 2,023 s each on 16 vCPUs (Intel Xeon, Intel Xeon 6975P-C).", "r²SCAN+rVV10 single points that steer the search in the DFT code (65 atoms): 26 s on one H100.", "PBEsol points that settle a saddle, and its search for lower states, in the DFT code (65 atoms): 56 s on one H100.", "RPBE points that settle a saddle, and its search for lower states, in the DFT code, 7 runs (65 atoms): 29 to 62 s each on one H100.", "RPBE single points that steer the search in the DFT code, 10 runs (65 atoms): 10 to 31 s each on one H100.", "RPBE points that settle a minimum, and its search for lower states, in the DFT code, 2 runs (65 atoms): 54 to 58 s each on one H100.", "r²SCAN+rVV10 relaxation of a clean slab (64 atoms): 19 s on one H100.", "r²SCAN+rVV10 single point of a clean slab, with the search for lower states, in the DFT code (64 atoms): 61 s on one H100.", "PBEsol relaxation of a clean slab (64 atoms): 20 s on one H100.", "PBEsol single point of a clean slab, with the search for lower states, in the DFT code (64 atoms): 29 s on one H100.", "RPBE relaxation of a clean slab (64 atoms): 21 s on one H100.", "RPBE single point of a clean slab, with the search for lower states, in the DFT code (64 atoms): 28 s on one H100."]}